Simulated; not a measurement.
{"material": "amorphous SiO₂/largely crystalline HfO₂ with an oxide layer of 75% Ta and 25% Sc", "family": "dipole layers between amorphous silica and largely crystalline hafnia", "design": {"dopant": "Sc", "codopant": "Ta", "share": 75}, "added_cations_1e14_per_cm2": {"Sc": 1.81, "Ta": 5.44}, "method": "Learned potentials made this structure. NEP89 quenched the two films, and PET-MAD relaxed them, and then, with every mass set to 25 u, melted the middle of the stack at 5000 K, held it at 3200 K for 4.5 ps, cooled it to 1400 K in 9 ps and then to 100 K, and relaxed it. r²SCAN at 500 eV (PAW, Γ point, dipole correction) then relaxed it for up to 12 steps, towards 0.12 eV/Å. Atoms tagged 0 stayed where the potentials put them, and those tagged 2 moved as one body. The undoped stacks' and crystalline oxides' values were calculated beforehand in the DFT code, with the same PAW files. A threshold shift is the vacuum step of a blank, which is the same stack with a layer of HfO₂, less this stack's.", "check_against_measurements": "This method missed its check: for six elements, differences between mean shifts were 0.32 V off, where 0.25 was allowed and predicting no change gives 0.44. That supports a large change's direction, and not its size. The other quantities are unchecked. Measured with Sc alone, in other stacks: −0.05 V for a whole film of its oxide, with fixed charge taken out (Adachi et al., ECS Transactions 11(4), 157, 2007).", "limits": "There is no silicon channel, gate metal or fixed charge, and the layer was put at the interface by hand. The potentials have no explicit long-range electrostatics. PET-MAD's energies favour large dipoles more than r²SCAN's do, so it probably exaggerates differences between layers. The slab's free faces can set its gap. The melt's height is fixed by an assumed volume for each oxide, which the added thickness mostly repeats.", "note": "This is one small glass. Its step scatters from glass to glass by 0.6 to 1.2 V, depending on the layer, so only the mean of many is a prediction. A state's shares are as the DFT code divides it among the atoms, and another division would give other shares.", "zero_of_the_shifts": "The blank only adds HfO₂ to HfO₂, which should shift nothing, yet its vacuum step lies 0.26 ± 0.05 V from that of the stack with no layer, for an unknown cause. So the zero of these shifts is unsure by about that much, and those from the blank were mostly more negative than the measured ones. This layer's mean shift is negative from the blank and positive from the stack with no layer, so the calculation doesn't show which way it moves a threshold.", "threshold_shift_of_all_cells_V": {"mean": -0.075, "standard_error": 0.071, "cells": 124, "mean_from_the_stack_with_no_layer": 0.193}, "r2SCAN": {"vacuum_step_hafnia_less_silica_eV": -1.575, "slab_gap_eV": 3.664, "highest_filled_state_shares": {"O": 0.95, "Si": 0.0, "Hf": 0.05, "Ta": 0.0, "Sc": 0.0}, "lowest_empty_state_shares": {"O": 0.34, "Si": 0.0, "Hf": 0.07, "Ta": 0.57, "Sc": 0.01}, "threshold_shift_V": 0.404, "largest_force_left_eV_per_angstrom": 0.136, "dopants": {"Sc": {"effective_coordination_number": 5.14, "oxygen_bond_angstrom": 2.075, "share_of_its_oxygens_on_Si": 0.09, "share_of_its_oxygens_on_Hf": 0.73}, "Ta": {"effective_coordination_number": 4.87, "oxygen_bond_angstrom": 1.925, "share_of_its_oxygens_on_Si": 0.08, "share_of_its_oxygens_on_Hf": 0.71}}, "Si_O_Si_bridges": 45, "oxygens_on_one_Si": 6, "O_O_bonds": 0}, "structure_from_the_learned_potentials": {"cell_angstrom": [10.5, 10.5, 29.0], "elements": "O O O O O Si Si O O O O O O O Si O O Si O O O Si Si Si Si O O Si O O O Si O Si O O O O O O O Si O O O Si O Si O O Si Si O O Si O Si O O Si Si O O O Si O Si O O Si O Si Hf Hf Hf Hf Hf O O O O Hf O O Hf O Hf Hf Hf O O O O Hf O Hf O O O O O O O O O O O O O O O Hf Hf O Hf O Hf O O O Hf O Hf O O O O Hf O Hf O Hf Hf Hf O O O O O O O O O Hf Ta O O O Sc O O O O O O Ta O Ta O Ta O O O Ta O O Ta O Sc O", "tags": "11101111001111100001111010001011000001101101100001000001001011000110000121212121212221212211122211122221221121121221221211112211111121221221221111111111111111111111111111", "positions_angstrom": [[10.098, 7.428, 12.039], [2.1, 7.782, 10.413], [2.26, 4.492, 9.754], [6.349, 4.383, 5.539], [6.779, 8.941, 9.144], [2.941, 10.306, 11.896], [2.744, 3.175, 10.593], [1.244, 10.284, 11.936], [3.03, 7.819, 5.891], [0.044, 4.913, 8.269], [10.32, 0.265, 9.77], [7.983, 3.703, 11.728], [7.944, 8.942, 11.503], [5.755, 5.038, 11.25], [6.495, 9.028, 10.764], [4.617, 9.996, 6.06], [5.6, 1.878, 5.545], [1.66, 4.864, 8.326], [2.139, 3.711, 7.293], [2.771, 3.71, 12.099], [5.669, 7.669, 11.137], [6.431, 3.575, 11.218], [2.504, 8.879, 9.273], [7.954, 4.515, 5.803], [6.409, 6.339, 10.545], [3.749, 8.804, 8.24], [10.024, 2.492, 7.225], [2.183, 3.877, 5.672], [6.487, 3.023, 9.683], [4.959, 3.397, 7.618], [3.911, 1.276, 18.284], [8.828, 2.498, 11.047], [3.728, 3.622, 5.242], [8.817, 10.15, 5.939], [9.662, 0.844, 5.208], [1.021, 2.878, 5.077], [1.15, 9.013, 8.238], [5.769, 2.428, 12.162], [6.292, 6.367, 8.934], [2.187, 6.271, 7.73], [10.109, 1.943, 11.861], [6.601, 1.015, 12.111], [5.723, 0.973, 8.018], [9.568, 8.287, 9.571], [3.124, 10.079, 10.285], [6.803, 7.678, 8.09], [1.872, 5.429, 5.264], [10.202, 9.527, 8.722], [5.679, 7.827, 6.921], [10.003, 3.094, 16.562], [5.149, 3.364, 5.991], [10.038, 2.383, 5.597], [9.385, 9.998, 7.44], [8.171, 4.303, 7.419], [5.798, 0.552, 6.436], [4.05, 2.484, 9.866], [9.48, 3.697, 8.167], [8.848, 3.365, 5.057], [7.827, 1.214, 11.067], [4.233, 8.568, 6.726], [8.954, 7.768, 10.981], [9.278, 3.026, 9.602], [7.244, 10.468, 6.056], [8.555, 5.945, 5.287], [9.135, 7.288, 6.006], [1.696, 1.949, 10.406], [5.278, 2.379, 8.805], [8.223, 7.359, 7.365], [0.26, 7.228, 6.184], [1.817, 6.752, 6.219], [8.934, 8.699, 5.204], [0.58, 0.976, 10.996], [0.966, 1.352, 23.507], [2.729, 6.57, 18.229], [3.561, 3.102, 22.422], [10.194, 8.375, 19.76], [8.809, 6.602, 22.399], [4.19, 3.078, 20.164], [2.444, 4.851, 22.126], [6.29, 6.675, 20.091], [7.69, 4.853, 22.114], [2.796, 3.065, 18.417], [4.932, 3.106, 23.895], [7.374, 10.096, 23.932], [6.226, 1.35, 23.518], [9.098, 10.163, 20.283], [3.562, 6.604, 22.419], [3.193, 1.422, 14.695], [8.807, 10.102, 22.398], [2.118, 3.1, 23.943], [8.995, 6.801, 20.233], [3.753, 6.605, 20.156], [0.889, 8.565, 14.326], [6.226, 4.852, 23.515], [10.176, 3.102, 23.874], [0.97, 4.849, 23.509], [1.137, 1.382, 14.742], [1.458, 2.726, 19.733], [3.932, 4.843, 18.286], [4.971, 1.358, 21.936], [4.972, 8.352, 21.935], [7.375, 6.602, 23.93], [2.117, 6.602, 23.936], [3.791, 10.09, 20.234], [7.69, 8.351, 22.111], [10.218, 1.355, 21.917], [9.248, 0.146, 15.527], [9.407, 1.191, 18.113], [10.219, 8.356, 21.919], [1.747, 1.563, 17.325], [6.816, 1.686, 18.83], [6.228, 8.349, 23.514], [5.172, 4.969, 19.875], [7.374, 3.103, 23.932], [0.97, 8.353, 23.506], [6.874, 10.036, 16.679], [3.559, 10.105, 22.418], [4.93, 10.105, 23.89], [0.562, 4.792, 14.744], [2.116, 10.102, 23.939], [2.531, 10.199, 18.162], [3.608, 8.462, 18.242], [5.191, 1.167, 19.858], [7.214, 6.335, 16.552], [10.177, 6.603, 23.873], [4.93, 6.604, 23.895], [1.094, 10.155, 19.516], [5.063, 8.358, 19.773], [3.184, 3.327, 15.034], [1.485, 7.82, 12.312], [3.193, 8.989, 12.847], [8.237, 3.105, 18.223], [8.808, 3.103, 22.399], [10.456, 1.421, 19.89], [2.443, 1.354, 22.124], [10.219, 4.85, 21.921], [6.251, 8.031, 18.044], [2.446, 8.356, 22.125], [4.969, 4.857, 21.936], [2.564, 6.633, 13.511], [10.174, 10.108, 23.872], [7.69, 1.351, 22.12], [2.75, 7.059, 16.214], [7.759, 6.486, 18.64], [6.693, 8.021, 16.134], [9.027, 2.88, 20.117], [6.841, 4.508, 18.878], [5.109, 1.273, 15.384], [7.826, 10.258, 18.638], [5.133, 7.985, 15.021], [8.867, 8.435, 18.176], [0.72, 9.775, 16.874], [5.737, 10.31, 11.409], [1.589, 4.768, 17.56], [7.132, 0.689, 13.594], [6.905, 1.0, 15.471], [8.281, 8.329, 15.125], [10.113, 8.704, 15.685], [1.131, 7.268, 19.019], [3.229, 8.186, 14.849], [6.321, 9.936, 19.93], [9.099, 5.023, 17.859], [10.344, 6.944, 16.355], [0.067, 5.023, 16.511], [8.014, 6.449, 10.815], [3.109, 9.887, 15.644], [0.097, 1.291, 16.261], [3.468, 1.041, 12.755], [2.33, 4.568, 13.809], [7.498, 2.501, 16.316]]}, "structure_after_r2SCAN": {"cell_angstrom": [10.5, 10.5, 29.0], "elements": "O O O O O Si Si O O O O O O O Si O O Si O O O Si Si Si Si O O Si O O O Si O Si O O O O O O O Si O O O Si O Si O O Si Si O O Si O Si O O Si Si O O O Si O Si O O Si O Si Hf Hf Hf Hf Hf O O O O Hf O O Hf O Hf Hf Hf O O O O Hf O Hf O O O O O O O O O O O O O O O Hf Hf O Hf O Hf O O O Hf O Hf O O O O Hf O Hf O Hf Hf Hf O O O O O O O O O Hf Ta O O O Sc O O O O O O Ta O Ta O Ta O O O Ta O O Ta O Sc O", "tags": "11101111001111100001111010001011000001101101100001000001001011000110000121212121212221212211122211122221221121121221221211112211111121221221221111111111111111111111111111", "positions_angstrom": [[10.163, 7.24, 11.933], [2.132, 7.641, 10.271], [2.245, 4.446, 9.772], [6.349, 4.383, 5.539], [6.807, 8.922, 9.135], [2.86, 10.154, 11.87], [2.779, 3.111, 10.58], [1.196, 10.209, 11.937], [3.03, 7.819, 5.891], [0.044, 4.913, 8.269], [10.336, 0.268, 9.75], [7.972, 3.604, 11.742], [7.983, 8.838, 11.498], [5.775, 5.001, 11.274], [6.539, 8.941, 10.75], [4.617, 9.996, 6.06], [5.6, 1.878, 5.545], [1.66, 4.864, 8.326], [2.139, 3.711, 7.293], [3.048, 3.575, 12.093], [5.705, 7.6, 11.132], [6.429, 3.533, 11.211], [2.488, 8.839, 9.232], [7.954, 4.515, 5.803], [6.426, 6.274, 10.516], [3.749, 8.804, 8.24], [10.024, 2.492, 7.225], [2.183, 3.877, 5.672], [6.451, 3.07, 9.653], [4.959, 3.397, 7.618], [4.232, 0.846, 17.714], [8.814, 2.439, 10.989], [3.728, 3.622, 5.242], [8.817, 10.15, 5.939], [9.662, 0.844, 5.208], [1.021, 2.878, 5.077], [1.15, 9.013, 8.238], [5.778, 2.328, 12.093], [6.276, 6.35, 8.91], [2.187, 6.271, 7.73], [10.016, 1.832, 11.868], [6.627, 0.945, 11.898], [5.723, 0.973, 8.018], [9.587, 8.268, 9.552], [3.039, 10.022, 10.258], [6.803, 7.678, 8.09], [1.872, 5.429, 5.264], [10.202, 9.527, 8.722], [5.679, 7.827, 6.921], [10.352, 2.671, 16.247], [5.149, 3.364, 5.991], [10.038, 2.383, 5.597], [9.385, 9.998, 7.44], [8.171, 4.303, 7.419], [5.798, 0.552, 6.436], [4.016, 2.385, 9.798], [9.48, 3.697, 8.167], [8.848, 3.365, 5.057], [7.785, 1.19, 10.789], [4.233, 8.568, 6.726], [8.996, 7.678, 10.941], [9.319, 3.065, 9.614], [7.244, 10.468, 6.056], [8.555, 5.945, 5.287], [9.135, 7.288, 6.006], [1.665, 1.948, 10.516], [5.274, 2.367, 8.785], [8.223, 7.359, 7.365], [0.26, 7.228, 6.184], [1.817, 6.752, 6.219], [8.934, 8.699, 5.204], [0.56, 0.92, 11.034], [1.231, 0.953, 22.989], [3.035, 6.171, 17.791], [3.825, 2.703, 21.904], [10.487, 8.048, 19.236], [9.074, 6.203, 21.881], [4.437, 2.673, 19.62], [2.709, 4.452, 21.608], [6.516, 6.24, 19.588], [7.954, 4.454, 21.596], [3.13, 2.688, 17.651], [5.196, 2.707, 23.377], [7.638, 9.697, 23.414], [6.49, 0.951, 23.0], [9.328, 9.742, 19.772], [3.826, 6.205, 21.901], [3.313, 1.042, 14.756], [9.072, 9.703, 21.88], [2.382, 2.701, 23.425], [9.254, 6.484, 19.663], [4.008, 6.19, 19.679], [1.169, 8.096, 14.168], [6.491, 4.453, 22.997], [10.44, 2.703, 23.356], [1.235, 4.45, 22.991], [1.282, 1.133, 14.305], [1.744, 2.235, 18.956], [4.268, 4.466, 17.716], [5.235, 0.959, 21.418], [5.236, 7.953, 21.417], [7.639, 6.203, 23.412], [2.381, 6.203, 23.418], [4.03, 9.698, 19.688], [7.955, 7.952, 21.593], [10.483, 0.956, 21.399], [9.453, -0.296, 15.116], [9.642, 0.772, 17.664], [10.483, 7.957, 21.401], [2.131, 1.015, 16.688], [7.067, 1.259, 18.296], [6.492, 7.95, 22.996], [5.399, 4.531, 19.367], [7.639, 2.704, 23.414], [1.234, 7.954, 22.988], [7.043, 9.684, 16.197], [3.824, 9.706, 21.9], [5.195, 9.706, 23.372], [0.909, 4.399, 14.386], [2.38, 9.704, 23.421], [2.864, 9.757, 17.738], [4.032, 8.022, 17.725], [5.434, 0.797, 19.339], [7.218, 5.946, 16.191], [10.442, 6.204, 23.355], [5.195, 6.205, 23.377], [1.36, 9.774, 19.061], [5.401, 7.968, 19.298], [3.33, 2.958, 15.371], [1.595, 7.406, 12.15], [3.173, 8.731, 12.638], [8.515, 2.68, 17.777], [9.072, 2.704, 21.881], [10.748, 1.027, 19.383], [2.707, 0.955, 21.606], [10.483, 4.451, 21.403], [6.822, 7.827, 17.725], [2.71, 7.957, 21.607], [5.233, 4.458, 21.418], [2.891, 6.287, 13.195], [10.439, 9.709, 23.354], [7.954, 0.952, 21.602], [3.038, 6.521, 15.774], [7.98, 6.005, 18.176], [6.899, 7.681, 15.712], [9.31, 2.488, 19.653], [7.111, 4.067, 18.464], [5.345, 1.065, 15.009], [8.025, 9.812, 18.157], [5.337, 7.666, 14.605], [9.362, 8.181, 17.475], [0.952, 9.423, 16.466], [5.743, 10.227, 11.306], [1.81, 4.462, 17.261], [7.391, 0.538, 13.253], [7.12, 0.729, 15.098], [8.468, 7.868, 14.725], [10.256, 8.265, 15.486], [1.475, 7.047, 18.479], [3.42, 7.824, 14.518], [6.565, 9.594, 19.538], [9.296, 4.605, 17.387], [10.534, 6.451, 15.942], [0.329, 4.58, 16.145], [8.037, 6.374, 10.742], [3.37, 9.489, 15.455], [0.309, 0.828, 15.828], [3.536, 0.769, 12.776], [2.778, 4.315, 13.859], [7.825, 2.232, 15.842]]}, "run_times": ["melt and quench of 2 cells with the learned potential PET-MAD, 64 runs (170 atoms): 2,195 to 5,505 s each on 4 vCPUs (AMD EPYC, Intel Xeon).", "r²SCAN relaxation, 126 runs (170 atoms): 146 to 971 s each on 16 vCPUs (AMD EPYC, Intel Xeon).", "HSE06 single point, 4 runs (170 atoms): 446 to 531 s each on 16 vCPUs (AMD EPYC)."]}